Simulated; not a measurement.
{"formula": "RhPtCu", "space_group": "P3m1", "property": "optical response and colour of a metal", "method": {"name": "r²SCAN", "program": "dft", "known_error": "In our tests on 21 metals, its reflectance near 633 nm missed the measured one by 4 percentage points in the median, but by 19 to 28 in copper, TiN and AuAl₂, and in an earlier test by 38 in VN."}, "notes": ["The spectrum is that of independent particles, without local fields or spin–orbit coupling. The free electrons' damping isn't calculated, but taken as 0.1 eV. The transitions between bands are smeared by 0.1 eV, and their lifetimes, which would smooth peaks and dips, are left out.", "A reflectance is a flat surface's at normal incidence, and the colour is that of its mirror reflection in daylight. They and ε are means over polarisations. The film is free-standing and has that mean ε, and the sunlight is AM1.5G. The sphere is far smaller than the wavelength, and a value for a range is a mean over photon energy.", "r²SCAN puts the filled d bands of Cu too high, so any transitions from them begin too low, in a true metal by some tenths of an eV. These are the figures of the magnetic order that is given, and can change much with that order. The plasma energy and colour can be far off if the moments are false.", "The lowest plasmon is taken as the first energy at which ε₁ rises through zero with an ε₂ under 2, or under 5 if that zero is sharp.", "The remaining notes are on the crystal's structure and ground state.", "The magnetic orders were compared without spin–orbit coupling, which is strong on Rh, and can change which is lowest."], "caution": "The crystal's structure or ground state is in some doubt; see the notes after the results.", "values": {"unscreened_plasma_energy_of_free_electrons_eV": 6.14, "least_unscreened_plasma_energy_over_polarisations_eV": 3.46, "polarisation_of_plasmon_and_onset": "across c", "lowest_plasmon_eV": null, "interband_onset_eV": null, "reflectance_percent": {"450 nm": 68, "550 nm": 71, "633 nm": 73, "650 nm": 74}, "permittivity_at_633_nm": {"ε1": -19, "ε2": 23}, "interband_ε2": {"0.5 eV": 171, "0.75 eV": 87, "1 eV": 58, "1.25 eV": 38, "1.5 eV": 31, "2 eV": 22, "3 eV": 13, "5 eV": 4.8}, "plasmonic_quality_−ε1/ε2_at_633_nm": 0.8, "colour_CIELAB": {"L*": 87, "a*": 1, "b*": 3, "C*": 3}, "sunlight_absorbed_by_an_opaque_piece_percent": 24, "daylight_through_a_10_nm_film_percent": 18, "width_of_hyperbolic_range_eV": 0.0, "absorption_of_a_small_sphere_in_water_um2_per_um3": {"400 to 700 nm": 12, "700 to 1350 nm": 2.4}, "mean_interband_ε2_from_800_to_2500_nm": 67}, "structure": {"cell": {"a": 2.701, "c": 13.037}, "sites": [["Rh", "1a", 0, 0, 0], ["Rh", "1b", "1/3", "2/3", 0.1645], ["Pt", "1c", "2/3", "1/3", 0.4914], ["Pt", "1c", "2/3", "1/3", 0.822], ["Cu", "1a", 0, 0, 0.326], ["Cu", "1a", 0, 0, 0.657]], "relaxed_in": "r²SCAN", "starting_structure": "a calculated one from the Alexandria database"}, "ground_state": {"method": "r²SCAN", "program": "dft", "energy_above_hull_meV_per_atom": 70, "magnetic_order": "ferromagnetic", "kind_of_order_is_decided_in_this_method": false}, "notes_on_the_results": {"notes": ["The free electrons' plasma energy is 6.14 eV (7.1 across c and 3.5 along c). The plasmon is given for light polarised across c, where the crystal conducts best. That polarisation's ε₁ first rises through zero at 9.29 eV, but with an ε₂ of 2.8 that is too damped to count as a plasmon. With such a loss a zero counts only if its width is under a fifth of its energy, and this one's width is 7.41 eV. That polarisation has no plasmon up to 24 eV.", "For light polarised across c, the ε₂ of the transitions between bands is already over 1 at 0.3 eV, the lowest energy that is looked at, so no onset is given.", "The absorption of a small sphere of it in water has no strong, clear peak between 0.5 and 5 eV, but rises to 109 μm² per μm³ by 5 eV. The sphere's plasmon needs ε₁ near −3.5 and a small ε₂.", "From 7.69 eV to 8 eV, the highest that is looked at, ε₁ is negative for one polarisation and positive for another. But to count as hyperbolic it has to be larger in size than ε₂ in both, and no such range is 0.05 eV wide. Within that stretch it comes nearest at 7.93 eV, where ε is −0.18 + 3.4i across c and 0.15 + 2.9i along c.", "The remaining notes are on the crystal's structure and ground state.", "The magnetic order is undecided, since the lowest states are too close to rank with confidence. DFT often gives a metal weak moments that the real one lacks, so this one's may not be real."]}, "run_times": {"this_property": ["r²SCAN single point with independent-particle optics (6 atoms, 1,296 k-points, 107 bands, k·p interpolation between the k-points, spin-polarised): 3.5 min on 4 vCPUs (AMD EPYC)."]}}